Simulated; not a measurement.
{"fragment": "MoOBr4", "formula": "MoOBr4", "face": "hexagonal MoSi₂(10-11)", "about": "Part of a network of reactions for the thermal atomic layer deposition of MoSi2 on itself. The slab was cut from the crystal at rev-vdW-DF2's lattice (a = 4.612, c = 6.600 Å), and is 6.8 Å thick, with its lowest 45% of atoms held and Si outermost. In rev-vdW-DF2 it had the lowest surface energy, by only 0.7%, of 24 endings of 6 low-index faces that aren't polar, each in its smallest cell, at chemical potentials midway between those of the film's equilibria with its two neighbouring solids. In rev-vdW-DF2's tests of this slab with Cl, CO and an adatom, a finer k-mesh than the energies' moved an energy of adsorption by up to 0.02 eV (1.5%), a wider cell (where the site was the same) by 0.02 eV (1.3%), and more held layers by 0.03 eV (2.0%), where the percentages are of those energies' mean size. The solid MoSi2 of a cycle's reactions is the usual form, against which this one's static energy is +0.028 eV an atom in rev-vdW-DF2. The film is taken to be this form of the crystal, though it may grow in another, or be amorphous.", "method": "Plane-wave PAW DFT. rev-vdW-DF2 made the structures and vibrations, from starts that learned potentials proposed, and r²SCAN+rVV10, optB88-vdW and RPBE are single points on those structures. optB88-vdW is close kin to rev-vdW-DF2, so their agreement shows little, and RPBE has no dispersion, so it binds large fragments too weakly. A star marks what is adsorbed. Each fragment is alone in its cell on a clean face, where a film that grows is crowded and rough. Energies are electronic, with no zero-point energy unless they say so. The slab is Mo18Si42, with its lowest 27 atoms held, in a cell of 1.07 nm² by 22.5 Å, with a dipole correction. Its k-mesh is 2×2 shifted for structures and 3×3 for energies, which are extrapolated from a Gaussian smearing of 0.2 eV. Each energy had a search for lower electronic states. rev-vdW-DF2's also tested for a magnet, and the other methods have spin only where it found one. Free molecules and solids were relaxed in rev-vdW-DF2 too, in cells and meshes of their own, and each method has one cutoff for them and the slab. Atoms count as bonded within 1.22 times the sum of their covalent radii plus 0.1 Å, and hollows of different stacking aren't told apart. Wavenumbers are with the slab held still, so by the reduced mass the stretch of a bond to one of its atoms is too low, by up to about half where that atom is much the lighter.", "search": "The learned potential PET-MAD relaxed 112 starts, which were made by docking it at random sites. It then tried 96 changes to the lowest. Another learned potential relaxed 144 more starts. DFT relaxed 5 of the proposed structures.", "known_errors": ["Against 9 binding energies of H, O and small molecules on Ru, Rh and Ir, derived from measurements, the mean absolute error was 0.33 eV (29% of the mean size) in rev-vdW-DF2, 0.49 (43%) in r²SCAN+rVV10, 0.33 (29%) in optB88-vdW and 0.29 (25%) in RPBE. In rev-vdW-DF2, all of them were too strong. RPBE's error is mostly that of NH₃ and two alkanes, which it binds too weakly or not at all. In rev-vdW-DF2, 7 differences between them of over 0.2 eV (0.61 on average) were 25% off, and 100% had the right sign. So rev-vdW-DF2 missed our pass mark (0.2 eV and 25%, with differences under 50% off and 85% right in sign). Trends between faces are barely tested. No measured case had a halogen, a precursor or a large ligand, or was on Mo or a compound.", "In all 26 whole reactions that were checked against tabulated enthalpies (of metal halides, carbonyls and RuO₄), all four methods put the way from the gaseous precursor to the film too far uphill, by a mean 1.6 to 1.9 eV a molecule (47% to 57% of the mean size). Their spread doesn't show this error, and how it's shared among the steps is unknown.", "A random 75 early fragments were searched again, about three times as hard and from another seed. In rev-vdW-DF2 that found a state over 0.1 eV lower (3% of a mean formation energy) in 6 of them, by at most 0.8 eV. The larger ones among them had had about 50 to 65 starts on PET-MAD, where later ones have 112."], "first_starts_that_became_something_else_on_PET-MAD": {"MoOBr3* + Br*": 39, "MoOBr2* + 2 Br*": 25, "MoOBr* + 3 Br*": 5, "MoBr4* + O*": 2, "others": 1}, "adsorption_energy_eV": {"reaction": "MoOBr4(g) → MoOBr4*", "rev-vdW-DF2": -3.46, "r²SCAN+rVV10": -4.05, "optB88-vdW": -3.46, "RPBE": -1.5, "range": "2.55 eV, 82% of their mean size (0.59 eV without RPBE)", "signs": "agree"}, "formation_energy_eV": {"reaction": "Mo(solid) + 4 HBr(g) + H2O(g) → MoOBr4* + 3 H2(g)", "rev-vdW-DF2": -4.5, "r²SCAN+rVV10": -5.01, "optB88-vdW": -4.87, "RPBE": -2.45, "range": "2.56 eV, 61% of their mean size (0.51 eV without RPBE)", "signs": "agree"}, "desorption": {"about": "Whole, by detailed balance with an ideal gas, assuming that every collision sticks with no barrier, on 15 sites a nm². It may react sooner. The adsorbate's atoms vibrate harmonically on a rigid slab, with imaginary modes and those under 50 cm⁻¹ raised to that, which understates the entropy of what is loosely bound.", "°C": [200, 300, 400], "rev-vdW-DF2_zero_point_change_on_adsorbing_eV": 0.02, "free_energy_of_adsorption_at_10_Pa_eV": {"rev-vdW-DF2": [-1.99, -1.7, -1.41], "r²SCAN+rVV10": [-2.58, -2.28, -1.99], "optB88-vdW": [-1.99, -1.69, -1.4], "RPBE": [-0.03, 0.26, 0.55]}, "log10_rate_constant_per_s": {"rev-vdW-DF2": [-17.6, -11.4, -7.0], "r²SCAN+rVV10": [-23.8, -16.5, -11.4], "optB88-vdW": [-17.6, -11.3, -7.0], "RPBE": [3.2, 5.8, 7.6], "range": [27.0, 22.3, 19.0], "range_without_RPBE": [6.2, 5.2, 4.4]}}, "in_rev-vdW-DF2": {"bonded": "Mo to 1 Mo and 3 Si; Br to 1 Si (×2); Br to 1 Mo and 1 Si; O to 2 Si", "bonds_to_the_slab_Å": {"Mo1–Si(s)": [2.51, 2.57, 2.67], "Mo1–Mo(s)": [3.1], "Br3–Si(s)": [2.39], "Br4–Si(s)": [2.51], "Br5–Si(s)": [2.53], "Br5–Mo(s)": [2.64], "O6–Si(s)": [1.73, 1.8]}, "own_bonds_Å": {"Mo1–Br2": 2.52, "Mo1–Br3": 2.68, "Mo1–Br4": 2.66, "Mo1–Br5": 2.61, "Mo1–O6": 2.19}, "bader_charge_e": -2.38, "bader_charges_e": {"Mo1": 1.02, "Br2": -0.47, "Br3": -0.46, "Br4": -0.46, "Br5": -0.45, "O6": -1.57}, "work_function_eV": {"clean": 5.07, "with_it": 5.52}, "d_band_centre_of_the_bonded_atoms_when_clean_eV": -0.1, "moment_of_the_cell_μB": 0.73, "largest_move_of_a_slab_atom_Å": 0.96, "wavenumbers_cm-1": "36 45 50 74 90 105 114 124 134 141 148 158 216 227 266 309 431 569", "poses_and_their_eV_above_it_on_the_structures_mesh": [["Mo to 1 Mo and 3 Si; Br to 1 Si (×2); Br to 1 Mo and 1 Si; O to 2 Si", 0.0], ["Mo to 4 Si; Br to 1 Mo and 1 Si; Br to 1 Si (×2); O to 2 Si", 0.02], ["Mo to 2 Mo and 2 Si; Br to 1 Si (×3); O to 1 Mo and 1 Si", 0.04], ["Mo to 1 Mo and 3 Si; Br to 1 Mo; Br to 1 Si (×2); O to 2 Si", 0.2], ["Mo to 4 Si; Br to 1 Si (×3); O to 2 Si", 0.33]], "structure_Å": "Mo1 0.00 0.00 1.39; Br2 -1.08 -0.38 3.64; Br3 0.15 2.53 2.25; Br4 2.37 -0.36 2.55; Br5 0.05 -2.60 1.19; O6 -2.03 -0.16 0.59; Mo(s) 0.80 -1.60 -1.14; Si(s) -1.20 0.02 -1.00; Si(s) -0.14 2.10 -0.08; Si(s) 2.16 0.37 0.16; Si(s) -2.19 -3.29 0.24; Si(s) -3.26 -1.29 0.13"}, "notes_on_the_results": {"doubts": ["It moves an atom of the slab by 0.96 Å, so it doesn't simply lie on the face as that was cut."]}, "run_times": ["a search for a fragment's poses with the learned potential PET-MAD (66 atoms): 650 s on 16 vCPUs (AMD EPYC).", "relaxations with a learned potential, and not DFT (66 atoms): 28 s on one shared H100.", "rev-vdW-DF2 relaxation of a slab, 6 runs (60 to 66 atoms): 35 to 268 s each on 16 vCPUs (Intel Xeon).", "rev-vdW-DF2 single point on a slab, with a search for lower electronic states, 4 runs (60 to 66 atoms): 17 to 364 s each on 16 vCPUs (AMD EPYC, Intel Xeon).", "r²SCAN+rVV10 single point on a slab, with a search for lower electronic states, 2 runs (60 to 66 atoms): 61 to 121 s each on 16 vCPUs (AMD EPYC).", "optB88-vdW single point on a slab, with a search for lower electronic states, 2 runs (60 to 66 atoms): 101 to 169 s each on 16 vCPUs (AMD EPYC, Intel Xeon).", "RPBE single point on a slab, with a search for lower electronic states, 2 runs (60 to 66 atoms): 34 to 64 s each on 16 vCPUs (AMD EPYC, Intel Xeon).", "rev-vdW-DF2 force constants of an adsorbate by finite differences in the DFT code (66 atoms): 392 s on 16 vCPUs (AMD EPYC)."]}